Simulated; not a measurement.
{"formula": "BaAg2InSn", "space_group": "Imm2", "property": "Bader charges", "method": {"name": "r²SCAN, with Bader's analysis of the density", "program": "our DFT code", "known_error": "In our tests on over 100 crystals, our DFT code's and VASP's mean charges of an element differed by 0.01 e in the median, and by about 0.3 e at most, in perchlorates, where our DFT code's match a calculation with all the electrons."}, "notes": ["Sites are numbered by element in the order of the structure's list, and are given only where an element's atoms differ by 0.05 e or more.", "A Bader charge is not an oxidation state: in a salt it's usually smaller, and in an alloy it also counts how the atoms share the space.", "Our own script averages the atoms' charges, and gives any maximum of the density on a bond between two like atoms of a non-metal or metalloid to those atoms.", "Electrons between the atoms, as in an electride, count as an atom's unless the density has a maximum there.", "The values leave out spin–orbit coupling."], "structure": {"cell": {"a": 4.723, "b": 4.853, "c": 11.859}, "sites": [["Ba", "2a", 0, 0, 0], ["Ag", "2a", 0, 0, 0.3784], ["Ag", "2b", 0, 0.5, 0.7353], ["In", "2b", 0, 0.5, 0.2617], ["Sn", "2a", 0, 0, 0.614]], "relaxed_in": "r²SCAN", "starting_structure": "a calculated one from the Alexandria database"}, "values": {"mean_charges_e": {"Ba": 1.29, "Ag": -0.42, "In": 0.04, "Sn": -0.48}, "charges_of_unlike_sites_e": {"Ag1": -0.52, "Ag2": -0.32}, "mean_basin_volumes_Å3": {"Ba": 28.5, "Ag": 25.4, "In": 26.0, "Sn": 30.7}}, "ground_state": {"method": "r²SCAN", "program": "our DFT code", "energy_above_hull_meV_per_atom": 26, "magnetic_order": "none"}, "run_times": {"this_property": ["Our DFT code, r²SCAN single point with Bader charges (5 atoms, 768 k-points): 37 s on 4 vCPUs (AMD EPYC)."]}}